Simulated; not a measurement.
{"formula": "Sr2Pt3O8", "space_group": "C2/m", "property": "infrared spectrum", "method": {"name": "r²SCAN, from the harmonic vibrations at Γ and the Born charges", "program": "dft", "known_error": "In our tests of r²SCAN on 200 measured infrared and Raman lines of 41 crystals, half of the frequencies were within 1.6% and nine in ten within 7%, soft ones worst, but no intensity was compared with a measurement."}, "notes": ["By symmetry, the optical modes are 10Ag + 8Bg, seen in Raman spectra alone; and 7Au + 11Bu, seen in infrared spectra alone.", "Only a few kinds of bond are examined in naming a mode's motion, so it may also stretch others.", "The lines are at their harmonic, transverse frequencies. Stability away from Γ wasn't calculated. Intensities are areas, averaged over directions and for a mole of the formula as it's written. A relative one has the largest as 100, and is null where symmetry forbids the line. Brackets give the direction of the field that is absorbed. Only the main shares of the kinetic energy are given.", "The values leave out spin–orbit coupling.", "The remaining notes are on the crystal's structure and ground state.", "In our tests on compounds of Rh, Ir, Pd, Pt or Au with oxygen or a halogen, the gap in r²SCAN was typically 30 to 50% narrower than HSE06's, which may itself be too wide."], "caution": "Some of these results are doubtful; see the notes after them.", "values": {"infrared_active_lines": 18, "strongest_line_cm-1": 529, "its_intensity_km_per_mol": 1284, "total_intensity_km_per_mol": 6448, "highest_polar_longitudinal_frequency_cm-1": 651, "lines": [{"frequency_cm-1": 120, "symmetry": "Bu (⊥ b)", "relative_intensity": 3, "raman_active": false, "kinetic_energy": "Pt 51%, O 25%, Sr 23%"}, {"frequency_cm-1": 121, "symmetry": "Bg", "relative_intensity": null, "raman_active": true, "kinetic_energy": "Pt 63%, Sr 25%"}, {"frequency_cm-1": 128, "symmetry": "Au (∥ b)", "relative_intensity": 5, "raman_active": false, "kinetic_energy": "Sr 68%, Pt 27%"}, {"frequency_cm-1": 136, "symmetry": "Ag", "relative_intensity": null, "raman_active": true, "kinetic_energy": "Sr 95%"}, {"frequency_cm-1": 144, "symmetry": "Bu (⊥ b)", "relative_intensity": 6, "raman_active": false, "kinetic_energy": "Sr 68%, Pt 27%"}, {"frequency_cm-1": 149, "symmetry": "Ag", "relative_intensity": null, "raman_active": true, "kinetic_energy": "Sr 98%"}, {"frequency_cm-1": 168, "symmetry": "Bg", "relative_intensity": null, "raman_active": true, "kinetic_energy": "Pt 62%, Sr 27%"}, {"frequency_cm-1": 173, "symmetry": "Bu (⊥ b)", "relative_intensity": 20, "raman_active": false, "kinetic_energy": "Sr 64%, Pt 32%"}, {"frequency_cm-1": 188, "symmetry": "Bg", "relative_intensity": null, "raman_active": true, "kinetic_energy": "Pt 48%, Sr 46%"}, {"frequency_cm-1": 191, "symmetry": "Au (∥ b)", "relative_intensity": 4, "raman_active": false, "kinetic_energy": "Pt 83%"}, {"frequency_cm-1": 225, "symmetry": "Ag", "relative_intensity": null, "raman_active": true, "kinetic_energy": "O 93%"}, {"frequency_cm-1": 228, "symmetry": "Bu (⊥ b)", "relative_intensity": 1, "raman_active": false, "kinetic_energy": "Pt 59%, O 39%"}, {"frequency_cm-1": 266, "symmetry": "Ag", "relative_intensity": null, "raman_active": true, "kinetic_energy": "Pt 82%"}, {"frequency_cm-1": 268, "symmetry": "Bg", "relative_intensity": null, "raman_active": true, "kinetic_energy": "O 93%"}, {"frequency_cm-1": 289, "symmetry": "Bu (⊥ b)", "relative_intensity": 0, "raman_active": false, "kinetic_energy": "Pt 56%, O 42%"}, {"frequency_cm-1": 321, "symmetry": "Au (∥ b)", "relative_intensity": 0, "raman_active": false, "kinetic_energy": "O 97%"}, {"frequency_cm-1": 347, "symmetry": "Ag", "relative_intensity": null, "raman_active": true, "kinetic_energy": "O 93%"}, {"frequency_cm-1": 378, "symmetry": "Bu (⊥ b)", "relative_intensity": 6, "raman_active": false, "kinetic_energy": "O 96%"}, {"frequency_cm-1": 444, "symmetry": "Bg", "relative_intensity": null, "raman_active": true, "kinetic_energy": "O 94%", "motion": "stretches Pt–O"}, {"frequency_cm-1": 479, "symmetry": "Bu (⊥ b)", "relative_intensity": 5, "raman_active": false, "kinetic_energy": "O 96%", "motion": "stretches Pt–O"}, {"frequency_cm-1": 485, "symmetry": "Ag", "relative_intensity": null, "raman_active": true, "kinetic_energy": "O 99%", "motion": "stretches Pt–O"}, {"frequency_cm-1": 497, "symmetry": "Au (∥ b)", "relative_intensity": 68, "raman_active": false, "kinetic_energy": "O 93%", "motion": "stretches Pt–O"}, {"frequency_cm-1": 501, "symmetry": "Bu (⊥ b)", "relative_intensity": 97, "raman_active": false, "kinetic_energy": "O 89%", "motion": "stretches Pt–O"}, {"frequency_cm-1": 520, "symmetry": "Bg", "relative_intensity": null, "raman_active": true, "kinetic_energy": "O 89%", "motion": "stretches Pt–O"}, {"frequency_cm-1": 529, "symmetry": "Au (∥ b)", "relative_intensity": 100, "raman_active": false, "kinetic_energy": "O 87%", "motion": "stretches Pt–O"}, {"frequency_cm-1": 541, "symmetry": "Ag", "relative_intensity": null, "raman_active": true, "kinetic_energy": "O 100%", "motion": "stretches Pt–O"}, {"frequency_cm-1": 545, "symmetry": "Bu (⊥ b)", "relative_intensity": 84, "raman_active": false, "kinetic_energy": "O 90%", "motion": "stretches Pt–O"}, {"frequency_cm-1": 548, "symmetry": "Bg", "relative_intensity": null, "raman_active": true, "kinetic_energy": "O 97%", "motion": "stretches Pt–O"}, {"frequency_cm-1": 573, "symmetry": "Ag", "relative_intensity": null, "raman_active": true, "kinetic_energy": "O 99%", "motion": "stretches Pt–O"}, {"frequency_cm-1": 575, "symmetry": "Au (∥ b)", "relative_intensity": 15, "raman_active": false, "kinetic_energy": "O 97%", "motion": "stretches Pt–O"}, {"frequency_cm-1": 577, "symmetry": "Bg", "relative_intensity": null, "raman_active": true, "kinetic_energy": "O 99%", "motion": "stretches Pt–O"}, {"frequency_cm-1": 586, "symmetry": "Bu (⊥ b)", "relative_intensity": 37, "raman_active": false, "kinetic_energy": "O 95%", "motion": "stretches Pt–O"}, {"frequency_cm-1": 605, "symmetry": "Bu (⊥ b)", "relative_intensity": 41, "raman_active": false, "kinetic_energy": "O 91%", "motion": "stretches Pt–O"}, {"frequency_cm-1": 607, "symmetry": "Au (∥ b)", "relative_intensity": 9, "raman_active": false, "kinetic_energy": "O 99%", "motion": "stretches Pt–O"}, {"frequency_cm-1": 614, "symmetry": "Ag", "relative_intensity": null, "raman_active": true, "kinetic_energy": "O 99%", "motion": "stretches Pt–O"}, {"frequency_cm-1": 652, "symmetry": "Ag", "relative_intensity": null, "raman_active": true, "kinetic_energy": "O 98%", "motion": "stretches Pt–O"}]}, "structure": {"cell": {"a": 11.575, "b": 6.306, "c": 5.37, "beta": 110.24}, "sites": [["Sr", "4i", 0.2802, 0, 0.8361], ["Pt", "2a", 0, 0, 0], ["Pt", "4h", 0, 0.2529, 0.5], ["O", "4i", 0.091, 0, 0.4016], ["O", "4i", 0.4031, 0, 0.5545], ["O", "8j", 0.1007, 0.2217, 0.8909]], "relaxed_in": "r²SCAN", "starting_structure": "a calculated one from the Alexandria database"}, "ground_state": {"method": "r²SCAN", "program": "dft", "energy_above_hull_meV_per_atom": 0, "magnetic_order": "none"}, "notes_on_the_results": {"notes": ["The second strongest line, at 501 cm⁻¹, is 97% as strong as the strongest, so a small error could make them change places.", "The Born charges, as means over directions and each element's atoms, are 2.70 for Sr, 2.93 for Pt and −1.78 for O. A line's dipole needn't follow from the mean Born charges, since their principal values run from 2.26 to 3.51 for Sr, from 0.94 to 5.11 for Pt and from −2.54 to −0.55 for O."]}, "run_times": {"this_property": ["r²SCAN DFPT Γ-point phonons, permittivity and Born charges with their ground state (13 atoms, 105 k-points, further k-points of its own for the field's response): 43 s on 16 vCPUs (Intel Xeon)."]}}